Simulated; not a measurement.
{"formula": "Sr2Au", "space_group": "Cmc2_1", "property": "optical response and colour of a metal", "method": {"name": "r²SCAN", "program": "our DFT code", "known_error": "In our tests on 21 metals, its reflectance near 633 nm missed the measured one by 4 percentage points in the median, but by 19 to 28 in copper, TiN and AuAl₂, and in an earlier test by 38 in VN."}, "notes": ["The spectrum is that of independent particles, without local fields or spin–orbit coupling. The free electrons' damping isn't calculated, but taken as 0.1 eV. The transitions between bands are smeared by 0.1 eV, and their lifetimes, which would smooth peaks and dips, are left out.", "A reflectance is a flat surface's at normal incidence, and the colour is that of its mirror reflection in daylight. They and ε are means over polarisations. The film is free-standing and has that mean ε, and the sunlight is AM1.5G. The sphere is far smaller than the wavelength, and a value for a range is a mean over photon energy.", "r²SCAN puts the filled d bands of Au too high, so any transitions from them begin too low, in a true metal by some tenths of an eV.", "The lowest plasmon is taken as the first energy at which ε₁ rises through zero with an ε₂ under 2, or under 5 if that zero is sharp. The strongest peak of energy loss can lie far higher."], "caution": "The crystal's structure or ground state is in some doubt; see the notes after the results.", "structure": {"cell": {"a": 4.156, "b": 14.27, "c": 7.578}, "sites": [["Sr", "4a", 0, 0.0122, 0], ["Sr", "4a", 0, 0.273, 0.1685], ["Au", "4a", 0, 0.3862, 0.7803]], "relaxed_in": "r²SCAN", "starting_structure": "a calculated one from the Alexandria database"}, "values": {"unscreened_plasma_energy_of_free_electrons_eV": 2.97, "least_unscreened_plasma_energy_over_polarisations_eV": 2.67, "polarisation_of_plasmon_and_onset": "along c", "lowest_plasmon_eV": 3.68, "interband_onset_eV": null, "width_of_clear_window_above_plasmon_eV": 0.0, "reflectance_percent": {"450 nm": 57, "550 nm": 67, "633 nm": 67, "650 nm": 67}, "permittivity_at_633_nm": {"ε1": -8.8, "ε2": 8.9}, "interband_ε2": {"0.5 eV": 42, "0.75 eV": 22, "1 eV": 26, "1.25 eV": 30, "1.5 eV": 19, "2 eV": 8.3, "3 eV": 2.5, "5 eV": 3.9}, "plasmonic_quality_−ε1/ε2_at_633_nm": 0.99, "colour_CIELAB": {"L*": 85, "a*": -3, "b*": 8, "C*": 9}, "sunlight_absorbed_by_an_opaque_piece_percent": 37, "daylight_through_a_10_nm_film_percent": 51, "width_of_hyperbolic_range_eV": 0.0, "absorption_of_a_small_sphere_in_water_um2_per_um3": {"400 to 700 nm": 58, "700 to 1350 nm": 5.9}, "mean_interband_ε2_from_800_to_2500_nm": 26}, "ground_state": {"method": "r²SCAN", "program": "our DFT code", "energy_above_hull_meV_per_atom": 21, "magnetic_order": "none"}, "repeats": [{"of": "a metal's optical spectrum", "report": ["Where the record gives no value, any figure that this repeat has for it isn't a value either.", "Optical spectrum by independent particles, in VASP with r²SCAN, on the structure that r²SCAN relaxed in our DFT code, without local fields or spin–orbit coupling. It takes from our DFT code what the highest bands add to ε₁. The free electrons' damping isn't calculated, but taken as 0.1 eV. VASP smears the transitions by 0.25 eV, against 0.1 in our DFT code, so more of the lowest ones' absorption can show at 0.5 eV.", "The free electrons' plasma energy is 2.97 eV (2.8 along a, 2.8 along b and 3.3 along c). The plasmon is given for light polarised along c, where the crystal conducts best. That polarisation's ε₁ first rises through zero at 0.85 eV, but with an ε₂ of 22 that is too damped to count as a plasmon. The lowest zero that is sharp, or has little loss, is the plasmon at 3.71 eV. By axis, the lowest plasmons are: none under 8 eV (a zero at 3.46 eV is too damped) along a, 3.68 eV (a zero at 0.82 eV is too damped) along b and 3.71 eV (a zero at 0.85 eV is too damped) along c.", "The transitions between bands give a mean ε₂ of 42 at 0.5 eV, 26 at 1 eV, 8.3 at 2 eV, 2.6 at 3 eV and 3.6 at 5 eV. Up to 8 eV, it has a peak of 3.6 at 5.0 eV. For light polarised along c, their ε₂ is already over 1 at 0.3 eV, the lowest energy that is looked at, so no onset is given. It is over 1 at the plasmon, so no clear window, in which it would stay under 1, opens there.", "At 633 nm (1.96 eV) the mean ε is −8.8 + 9.0i, so that −ε₁/ε₂ is 0.97, and a flat surface reflects 67%, as a mean over polarisations. By axis it reflects 66% along a, 71% along b and 63% along c, a contrast of 7 points by the unrounded values.", "It reflects 55% at 450 nm, 65% at 550 nm and 67% at 650 nm. In daylight that is a lightness L* of 84, with a* = −2 (red is positive and green negative) and b* = 8 (yellow is positive and blue negative), for a chroma of 9.", "An opaque piece absorbs 38% of sunlight (AM1.5G), and a free film 10 nm thick, with its ε averaged over directions, would pass 50% of daylight.", "A sphere of it in water, far smaller than the wavelength, has a cross-section for absorption, in μm² for each μm³, of 56 from 400 to 700 nm and 6.3 from 700 to 1350 nm, as means over photon energy. Between 0.5 and 5 eV its most prominent peak is at 2.86 eV, where it is 98 and ε is −2.8 + 2.6i for the polarisation that absorbs most. The sphere's plasmon needs ε₁ near −3.5 and a small ε₂.", "From 800 to 2500 nm the transitions between bands give a mean ε₂ of 27. Within that range their ε₂ is 42 at 0.5 eV, 28 at 0.75 eV, 26 at 1 eV, 26 at 1.25 eV and 20 at 1.5 eV.", "From 0.83 eV to 1.14 eV, ε₁ is negative for one polarisation and positive for another, and that is the widest of several such stretches. But to count as hyperbolic it has to be larger in size than ε₂ in both, and no such range is 0.05 eV wide. Within that stretch it comes nearest at 0.98 eV, where ε is −8.3 + 27i along a, 2.4 + 30i along b and 2.1 + 24i along c.", "These values are from the mean of the spectra on several k-meshes, whose plasma energies are 2.9, 2.9 and 3.1 eV."]}], "notes_on_the_results": {"notes": ["The free electrons' plasma energy is 2.97 eV (2.7 along a, 2.8 along b and 3.4 along c). The plasmon is given for light polarised along c, where the crystal conducts best. That polarisation's ε₁ first rises through zero at 0.82 eV, but with an ε₂ of 18 that is too damped to count as a plasmon. The lowest zero that is sharp, or has little loss, is the plasmon at 3.68 eV. By axis, the lowest plasmons are: 3.52 eV along a, 3.68 eV (a zero at 0.77 eV is too damped) along b and 3.68 eV (a zero at 0.82 eV is too damped) along c.", "Up to 8 eV, the mean ε₂ of the transitions between bands has local peaks of 31 at 1.2 eV and 4.1 at 4.9 eV. For light polarised along c, the ε₂ of the transitions between bands is already over 1 at 0.3 eV, the lowest energy that is looked at, so no onset is given. It is over 1 at the plasmon, so no clear window, in which it would stay under 1, opens there.", "At 633 nm, depending on the polarisation, it reflects 67% along a, 70% along b and 63% along c, a contrast of 7 points.", "Between 0.5 and 5 eV, a small sphere of it in water absorbs with its most prominent peak at 2.81 eV, where its cross-section for each volume is 106 μm² per μm³ and ε is −3.1 + 2.6i for the polarisation that absorbs most. The sphere's plasmon needs ε₁ near −3.5 and a small ε₂.", "From 0.77 eV to 1.18 eV, ε₁ is negative for one polarisation and positive for another, and that is the widest of several such stretches. But to count as hyperbolic it has to be larger in size than ε₂ in both, and no such range is 0.05 eV wide. Within that stretch it comes nearest at 0.94 eV, where ε is −6.9 + 23i along a, 7.1 + 29i along b and 6.2 + 22i along c.", "The remaining notes are on the crystal's structure and ground state.", "Another structure of this formula, one built by analogy with a form of SrCaAu, in space group Pbca, lies 20 meV per atom below the crystal."]}, "run_times": {"this_property": ["Our DFT code, r²SCAN single point with independent-particle optics (6 atoms, 270 k-points, 121 bands, k·p interpolation between the k-points): 2.9 min on 4 vCPUs (Intel Xeon)."]}}